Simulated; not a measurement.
{"formula": "PuHfO3", "space_group": "Pnma", "property": "electric field gradients and quadrupole couplings", "method": {"name": "r²SCAN+U (U = 1 eV on Pu)", "program": "dft", "known_error": "In our tests on 74 crystals, none a known magnet or with a U, 83 quadrupole couplings lay typically 10% from the measured ones, but small ones can be far off, and in four salts with nearly degenerate d orbitals Fe's Mössbauer splittings were mostly 1.6 to 3 times too large."}, "notes": ["The gradients are for atoms at rest. Vzz is the tensor's principal value of largest size. A coupling is the size of eQVzz/h, for the isotope's tabulated quadrupole moment Q (Stone, IAEA, INDC(NDS)-0833, 2021). A site's number counts its element's sites in the structure's order.", "Spin–orbit coupling is left out, which can move the gradients at and beside Pu and Hf. In our tests it moved some heavy elements' by next to nothing, and Bi's in Bi₂Se₃ by over half.", "The gradients are those of the magnetic state, whose order, uneven filling of the orbitals or slight distortion can give a site a gradient or an asymmetry that the structure's symmetry forbids. Where it makes a site's atoms differ, the largest is given. An NQR line leaves out the hyperfine field of that order, which would split it.", "The remaining notes are on the crystal's structure and ground state.", "The ground state's two gaps alone don't show whether spin–orbit coupling has inverted the bands.", "With spin–orbit coupling a gap in r²SCAN+U is usually too narrow, unless the bands are inverted, so it needn't be nearer the real one than the gap without.", "r²SCAN+U can choose the wrong magnetic order, or give one to a crystal that really has none."], "caution": "The crystal's structure or ground state is in some doubt; see the notes after the results.", "structure": {"cell": {"a": 5.815, "b": 8.187, "c": 5.709}, "sites": [["Pu", "4c", 0.045, 0.25, 0.4921], ["Hf", "4a", 0, 0, 0], ["O", "4c", 0.4838, 0.25, 0.5752], ["O", "8d", 0.2042, 0.5393, 0.703]], "relaxed_in": "r²SCAN+U (U = 1 eV on Pu)", "starting_structure": "a calculated one from the Open Quantum Materials Database"}, "values": {"sites": {"Pu": {"Vzz_1e21_V_per_m2": null}, "Hf": {"Vzz_1e21_V_per_m2": -2.67, "asymmetry": 0.43, "isotope": "177Hf", "quadrupole_coupling_size_MHz": 218, "highest_NQR_line_MHz": 45.8}, "O1": {"Vzz_1e21_V_per_m2": 0.84, "asymmetry": 0.25, "Vzz_axis": "at 87° to its shortest bond (to Hf)", "isotope": "17O", "quadrupole_coupling_size_MHz": 0.518, "highest_NQR_line_MHz": 0.153}, "O2": {"Vzz_1e21_V_per_m2": 1.58, "asymmetry": 0.31, "Vzz_axis": "at 82° to its shortest bond (to Hf)", "isotope": "17O", "quadrupole_coupling_size_MHz": 0.979, "highest_NQR_line_MHz": 0.288}}}, "ground_state": {"method": "r²SCAN+U", "program": "dft", "energy_above_hull_meV_per_atom": 105, "magnetic_order": "antiferromagnetic"}, "notes_on_the_results": {"notes": ["In 10²¹ V/m², Vzz comes out as −21.7 (asymmetry 0.10) at Pu. That isn't given as a value, since the f shell may be partly filled, and this calculation can't be relied on for which of its orbitals are filled.", "By Löwdin's projections, O1's p orbital along the axis of Vzz holds 1.64 electrons, and the two across it 1.66 each on average; O2's p orbital along the axis of Vzz holds 1.63 electrons, and the two across it 1.66 each on average. These counts move charge from anions to cations, so they compare only between sites with like neighbours, and to about 0.03 electron. In our tests an imbalance of under 0.2 electron followed the gradient poorly.", "The remaining notes are on the crystal's structure and ground state.", "The lowest calculated mixture of competing phases rests on the fitted energy of Pu, with which that metal's compounds can be off by 1 eV for each of its atoms. Alloys and other metal-rich compounds of Pu are left out in r²SCAN+U, and one of them might lower the mixture.", "The ground state's moments on plutonium are the spins alone, without the orbital moments that spin–orbit coupling brings. The real moments on plutonium, and their order, may be quite different, or they may vanish.", "The electrons with a U may settle in several states, and this is the lowest that a search found in this cell."]}, "run_times": {"this_property": ["r²SCAN+U single point with electric field gradients (20 atoms, 150 k-points, spin-polarised): 99 s on 16 vCPUs (Intel Xeon).", "r²SCAN+U single point (20 atoms, 150 k-points, spin-polarised): 2.2 min on 16 vCPUs (Intel Xeon).", "Together these used 61 vCPU-minutes."]}}